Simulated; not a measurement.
{"material": "amorphous In₇₉Ga₂₁ oxide", "family": "amorphous oxide semiconductors", "design": {"base": "In", "second": "Ga", "second_percent": 21, "third": null, "third_percent": 0, "fourth": null, "fourth_percent": 0}, "nominal_atomic_percent": {"Ga": 8.4, "In": 31.6, "O": 60.0}, "method": "One cell of this glass, which learned potentials quenched from the melt and DFT then relaxed. One cell's values scatter about the glass's. Springs kept the hot anions from pairing. So fast a quench leaves more disorder than a real glass has, and the composition may really crystallise or unmix. VASP then calculated the cells in r²SCAN+rVV10 at one k-point, without spin. A cell counts as relaxed if no force is over 0.15 eV/Å. A learned potential proposes how the ions follow a strain or a field, and directions in which it slides are pinned. That can leave one cell's modulus a fifth too high. The moduli are Voigt's averages, an upper bound. Neighbours are counted within 1.32 times the cation's usual distance to its three nearest anions, and their means are over the cations. The mean bond length averages each kind of bond's median. The formation energy is from the elements' crystals and molecules, whose runs had their own cutoff and k-meshes, with no correction. The electrons' responses are plain r²SCAN's. The spectrum is of independent electrons on a finer mesh, with the empty bands raised by HSE06's shift. Tauc's line is fitted where α is 30,000 to 200,000 per cm, and no gap is given where it ends well below the cells' lowest transitions. The index is at 633 nm, from ε∞ in a finite field, with that spectrum's dispersion.", "check_against_measurements": {"summary": "Against measurements on dense films and bulk glasses of oxides and oxynitrides, this method's mean error, and its root-mean-square error in a change, were: density 1% low and 5% (45 cases); Young's modulus 18% low and 21% (29 cases); index 1% high and 3% (34 cases); dielectric constant κ 3% low and 37% (76 cases); Tauc gap 13% low and 23% (31 cases, and 1 with no value). Over amorphous materials of all sorts, they were 1% high and 2% for 50 bond lengths, and 1% high and 13% for 53 coordination numbers. No formation energy or thermal conductivity was compared.", "properties": {"density": {"bar": "met", "least_change_taken_as_resolved": "12%"}, "Young's modulus": {"bar": "missed, with an error in a change of 21% (23% among films), against a bar of 11% and 64% for predicting no change", "least_change_taken_as_resolved": "26%"}, "refractive index": {"bar": "missed, with an error in a change of 4.1% among films, against a bar of 3.5% and 19% for predicting no change", "least_change_taken_as_resolved": "7%"}, "dielectric constant κ": {"bar": "missed, with an error in a change of 37% (45% among films), against a bar of 15% and 90% for predicting no change", "least_change_taken_as_resolved": "57%"}, "mean bond length": {"bar": "missed, with an error in a change of 2.7% among films, against a bar of 2% and 22% for predicting no change", "least_change_taken_as_resolved": "4%"}, "mean coordination number": {"bar": "missed, with an error in a change of 13% (15% among films), against a bar of 10% and 69% for predicting no change", "least_change_taken_as_resolved": "17%"}}}, "atoms_in_the_cell": {"Ga": 8, "In": 32, "O": 60}, "density_g_per_cm3": 6.712, "youngs_modulus_gpa": 100.665, "mean_coordination": 5.575, "mean_bond_length_angstrom": 2.123, "formation_energy_ev_per_atom": -1.824, "bulk_modulus_gpa": 100.359, "shear_modulus_gpa": 37.764, "failures": [], "structure_from_the_learned_potential": {"cubic_cell_side_angstrom": 10.86, "positions_angstrom": {"Ga": [[6.77, 6.228, 5.182], [5.309, 1.296, 3.908], [4.376, 4.586, 3.789], [1.309, 6.432, 8.797], [1.456, 7.792, 3.991], [4.57, 7.252, 2.285], [5.236, 5.806, 10.668], [7.229, 6.257, 8.664]], "In": [[9.454, 3.535, 8.291], [1.116, 1.231, 7.971], [9.319, 3.163, 5.065], [6.109, 3.501, 6.216], [2.391, 0.291, 2.549], [10.76, 0.25, 4.898], [10.46, 9.097, 1.881], [7.086, 4.25, 2.331], [4.042, 2.798, 0.795], [6.965, 9.618, 9.281], [1.977, 6.233, 1.257], [9.706, 0.632, 10.231], [4.633, 7.919, 8.384], [4.417, 9.219, 5.183], [3.666, 4.209, 8.193], [7.714, 9.23, 4.655], [8.419, 0.685, 7.163], [7.501, 8.075, 1.29], [6.882, 2.837, 10.198], [2.852, 1.764, 5.489], [5.187, 10.464, 0.922], [10.233, 8.562, 9.278], [1.495, 3.408, 2.846], [1.312, 4.805, 5.858], [8.235, 0.672, 2.317], [9.532, 6.621, 6.645], [9.748, 5.953, 3.489], [2.652, 9.88, 10.006], [9.655, 5.877, 10.744], [1.159, 3.438, 10.57], [1.941, 8.967, 7.036], [4.822, 0.92, 8.228]], "O": [[3.013, 9.821, 1.139], [7.464, 5.611, 6.868], [0.371, 6.629, 5.069], [8.028, 4.672, 4.195], [10.124, 0.226, 1.295], [10.293, 1.687, 6.705], [6.722, 6.927, 10.565], [0.654, 10.244, 9.398], [5.084, 5.822, 8.801], [0.015, 4.185, 4.059], [7.922, 2.682, 6.537], [2.805, 3.889, 4.664], [1.539, 0.008, 6.292], [8.046, 4.6, 9.56], [9.401, 8.148, 0.307], [0.329, 7.219, 2.484], [5.629, 5.874, 2.974], [1.978, 2.06, 1.202], [3.306, 4.36, 2.171], [9.049, 6.881, 8.748], [8.566, 9.226, 2.769], [2.614, 8.047, 8.863], [8.521, 5.887, 1.706], [2.889, 7.072, 2.988], [6.048, 8.04, 5.033], [2.915, 0.837, 8.966], [0.108, 4.875, 9.297], [3.769, 0.052, 4.251], [4.854, 9.571, 9.834], [3.92, 6.798, 0.568], [6.536, 0.012, 7.65], [2.668, 8.122, 5.338], [3.075, 4.05, 10.171], [2.182, 2.926, 7.124], [0.019, 2.194, 9.46], [9.397, 1.456, 3.885], [8.942, 10.121, 8.817], [10.174, 4.571, 6.619], [8.493, 7.169, 4.869], [5.273, 1.459, 10.411], [5.175, 5.195, 5.473], [0.348, 7.679, 7.611], [1.443, 1.559, 3.942], [5.64, 8.703, 2.139], [0.818, 7.045, 10.487], [0.527, 4.666, 1.272], [4.495, 1.204, 2.149], [9.173, 10.037, 5.85], [8.354, 1.839, 9.128], [0.892, 9.655, 3.512], [7.271, 10.219, 0.458], [5.729, 4.197, 0.556], [5.386, 3.048, 8.186], [5.675, 3.156, 3.683], [4.045, 9.618, 7.179], [6.649, 7.981, 8.041], [6.749, 0.171, 3.804], [4.905, 1.748, 5.827], [2.361, 5.669, 7.493], [7.76, 2.479, 1.323]]}}, "structure_relaxed_by_dft": {"cubic_cell_side_angstrom": 10.87, "positions_angstrom": {"Ga": [[6.781, 6.229, 5.191], [5.308, 1.29, 3.912], [4.38, 4.59, 3.792], [1.314, 6.443, 8.8], [1.459, 7.799, 3.997], [4.58, 7.259, 2.286], [5.235, 5.808, 10.678], [7.237, 6.26, 8.679]], "In": [[9.464, 3.545, 8.298], [1.117, 1.232, 7.991], [9.329, 3.166, 5.066], [6.122, 3.499, 6.23], [2.385, 0.293, 2.551], [10.775, 0.251, 4.903], [10.48, 9.103, 1.878], [7.096, 4.255, 2.329], [4.044, 2.804, 0.797], [6.974, 9.63, 9.29], [1.972, 6.238, 1.258], [9.703, 0.643, 10.249], [4.642, 7.933, 8.385], [4.426, 9.228, 5.179], [3.674, 4.221, 8.193], [7.724, 9.231, 4.659], [8.428, 0.685, 7.171], [7.51, 8.092, 1.293], [6.883, 2.84, 10.201], [2.851, 1.76, 5.496], [5.188, 10.481, 0.92], [10.237, 8.574, 9.29], [1.485, 3.408, 2.845], [1.313, 4.806, 5.865], [8.245, 0.669, 2.316], [9.544, 6.625, 6.655], [9.754, 5.962, 3.491], [2.652, 9.872, 10.018], [9.664, 5.888, 10.76], [1.159, 3.445, 10.577], [1.942, 8.982, 7.044], [4.82, 0.929, 8.226]], "O": [[3.008, 9.828, 1.146], [7.477, 5.604, 6.879], [0.373, 6.636, 5.079], [8.032, 4.677, 4.202], [10.135, 0.223, 1.3], [10.309, 1.694, 6.716], [6.729, 6.93, 10.587], [0.654, 10.255, 9.411], [5.09, 5.832, 8.804], [0.014, 4.192, 4.059], [7.932, 2.672, 6.532], [2.805, 3.884, 4.669], [1.539, 0.014, 6.301], [8.055, 4.602, 9.573], [9.408, 8.158, 0.311], [0.33, 7.222, 2.483], [5.644, 5.876, 2.976], [1.973, 2.063, 1.195], [3.298, 4.367, 2.169], [9.065, 6.878, 8.763], [8.588, 9.231, 2.775], [2.622, 8.044, 8.867], [8.522, 5.896, 1.713], [2.897, 7.067, 2.998], [6.054, 8.038, 5.029], [2.916, 0.82, 8.975], [0.121, 4.882, 9.3], [3.763, 0.053, 4.254], [4.861, 9.565, 9.852], [3.912, 6.801, 0.568], [6.542, 0.023, 7.668], [2.676, 8.135, 5.348], [3.081, 4.065, 10.175], [2.19, 2.928, 7.139], [0.014, 2.196, 9.477], [9.403, 1.455, 3.887], [8.952, 10.135, 8.824], [10.185, 4.578, 6.625], [8.508, 7.18, 4.875], [5.272, 1.459, 10.422], [5.178, 5.19, 5.485], [0.344, 7.694, 7.617], [1.437, 1.56, 3.947], [5.647, 8.722, 2.139], [0.82, 7.068, 10.501], [0.509, 4.674, 1.266], [4.489, 1.207, 2.149], [9.182, 10.051, 5.853], [8.359, 1.846, 9.133], [0.894, 9.666, 3.517], [7.283, 10.24, 0.465], [5.735, 4.195, 0.559], [5.398, 3.058, 8.203], [5.676, 3.154, 3.666], [4.055, 9.63, 7.179], [6.665, 7.99, 8.053], [6.758, 0.162, 3.806], [4.91, 1.752, 5.837], [2.369, 5.677, 7.489], [7.791, 2.485, 1.317]]}}, "run_times": ["melt and quench on the learned potential PET-MAD-S 1.6, 4 runs (100 atoms): 2,100 to 4,160 s each on 16 vCPUs (AMD EPYC, Intel Xeon).", "r²SCAN+rVV10 relaxation in VASP, 6 runs (100 atoms): 2,645 to 6,999 s each on 16 vCPUs (AMD EPYC, Intel Xeon).", "r²SCAN response to a field in VASP, 4 runs (100 atoms): 1,971 to 5,122 s each on 16 vCPUs (AMD EPYC).", "r²SCAN+rVV10 force constants in VASP, 4 runs (100 atoms): 1,336 to 2,499 s each on 16 vCPUs (AMD EPYC).", "r²SCAN+rVV10 elastic constants in VASP, 6 runs (100 atoms): 1,823 to 3,270 s each on 16 vCPUs (AMD EPYC, Intel Xeon).", "HSE06 levels in VASP, 4 runs (100 atoms): 212 to 392 s each on 16 vCPUs (AMD EPYC, Intel Xeon).", "r²SCAN optical spectrum in VASP, 4 runs (100 atoms): 1,193 to 2,923 s each on 16 vCPUs (AMD EPYC, Intel Xeon).", "melt and quench on the learned potential PET-MAD-S 1.6 (with VASP's single points, to correct its pressure), 2 runs (100 atoms): 2,698 to 4,990 s each on 16 vCPUs (AMD EPYC)."]}